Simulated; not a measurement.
{"formula": "AcTeCl", "space_group": "Pnma", "property": "electric field gradients and quadrupole couplings", "method": {"name": "r²SCAN+rVV10", "program": "dft", "known_error": "In our tests on 74 crystals, 83 quadrupole couplings of various elements lay typically 10% from the measured ones, and within 25% four times in five, though small ones can be far off."}, "notes": ["The gradients are for atoms at rest. Vzz is the tensor's principal value of largest size. A coupling is the size of eQVzz/h, for the isotope's tabulated quadrupole moment Q (Stone, IAEA, INDC(NDS)-0833, 2021).", "Spin–orbit coupling is left out, which can move the gradients at and beside Te. In our tests it moved some heavy elements' by next to nothing, and Bi's in Bi₂Se₃ by over half.", "We haven't compared a gradient at Ac with measurement, so the known error doesn't cover it.", "The remaining notes are on the crystal's structure and ground state.", "The gap in r²SCAN+rVV10 is typically 20 to 30% too narrow, by our tests.", "With spin–orbit coupling a gap in r²SCAN+rVV10 is usually too narrow, so it needn't be nearer the real one than the gap without."], "values": {"sites": {"Ac": {"Vzz_1e21_V_per_m2": 4.97, "asymmetry": 0.03}, "Te": {"Vzz_1e21_V_per_m2": -7.92, "asymmetry": 0.04}, "Cl": {"Vzz_1e21_V_per_m2": 2.79, "asymmetry": 0.21, "Vzz_axis": "at 49° to its shortest bond (to Ac)", "isotope": "35Cl", "quadrupole_coupling_size_MHz": 5.51, "highest_NQR_line_MHz": 2.78}}}, "structure": {"cell": {"a": 8.169, "b": 4.676, "c": 9.643}, "sites": [["Ac", "4c", 0.2399, 0.25, 0.1294], ["Te", "4c", 0.4614, 0.25, 0.8285], ["Cl", "4c", 0.366, 0.25, 0.4401]], "relaxed_in": "r²SCAN+rVV10", "starting_structure": "a guess, made by putting other elements into another crystal's structure, and relaxing or resizing it with learned potentials"}, "ground_state": {"method": "r²SCAN+rVV10", "program": "dft", "energy_above_hull_meV_per_atom": 0, "magnetic_order": "none"}, "notes_on_the_results": {"notes": ["By Löwdin's projections, Cl's p orbital along the axis of Vzz holds 1.75 electrons, and the two across it 1.79 each on average. These counts move charge from anions to cations, so they compare only between sites with like neighbours, and to about 0.03 electron. In our tests an imbalance of under 0.2 electron followed the gradient poorly."]}, "run_times": {"this_property": ["r²SCAN+rVV10 single point with electric field gradients (12 atoms, 108 k-points): 58 s on 4 vCPUs (Intel Xeon).", "r²SCAN+rVV10 single point (12 atoms, 108 k-points): 63 s on 4 vCPUs (Intel Xeon).", "Together these used 8.1 vCPU-minutes."]}}